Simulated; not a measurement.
{"material": "amorphous SiO₂/largely crystalline HfO₂ with an oxide layer of 50% Dy and 50% Sn", "family": "dipole layers between amorphous silica and largely crystalline hafnia", "design": {"dopant": "Sn", "codopant": "Dy", "share": 50}, "added_cations_1e14_per_cm2": {"Dy": 3.63, "Sn": 3.63}, "method": "Learned potentials made this structure. NEP89 quenched the two films, and PET-MAD relaxed them, and then, with every mass set to 25 u, melted the middle of the stack at 5000 K, held it at 3200 K for 4.5 ps, cooled it to 1400 K in 9 ps and then to 100 K, and relaxed it. r²SCAN in our DFT code at 500 eV (PAW, Γ point, dipole correction) then relaxed it for up to 12 steps, towards 0.12 eV/Å. Atoms tagged 0 stayed where the potentials put them, and those tagged 2 moved as one body. The undoped stacks' and crystalline oxides' values were calculated beforehand in our DFT code, with the same PAW files. A threshold shift is the vacuum step of a blank, which is the same stack with a layer of HfO₂, less this stack's. The learned potential is poor for open 4f shells, so it melted Y in place of Dy, and only the DFT relaxation tells the two apart. There Dy is trivalent, with its 4f electrons held in the core, so their levels are left out of the gap.", "check_against_measurements": "This method missed its check: for six elements, differences between mean shifts were 0.32 V off, where 0.25 was allowed and predicting no change gives 0.44. That supports a large change's direction, and not its size. The other quantities are unchecked. Measured with Dy alone, in other stacks: about −0.25 V from a 1 nm cap, of which an unknown share reached the interface (Van Elshocht et al., Journal of Vacuum Science and Technology B 27, 209, 2009). No measured shift was compared for Sn.", "limits": "There is no silicon channel, gate metal or fixed charge, and the layer was put at the interface by hand. The potentials have no explicit long-range electrostatics. PET-MAD's energies favour large dipoles more than r²SCAN's do, so it probably exaggerates differences between layers. The slab's free faces can set its gap. The melt's height is fixed by an assumed volume for each oxide, which the added thickness mostly repeats.", "note": "This is one small glass. Its step scatters from glass to glass by 0.6 to 1.2 V, depending on the layer, so only the mean of many is a prediction. A state's shares are as our DFT code divides it among the atoms, and another division would give other shares.", "caution": "Some of these results are doubtful; see the notes after them.", "zero_of_the_shifts": "The blank only adds HfO₂ to HfO₂, which should shift nothing, yet its vacuum step lies 0.26 ± 0.05 V from that of the stack with no layer, for an unknown cause. So the zero of these shifts is unsure by about that much, and those from the blank were mostly more negative than the measured ones. This layer's mean shift is negative from the blank and positive from the stack with no layer, so the calculation doesn't show which way it moves a threshold.", "threshold_shift_of_all_cells_V": {"mean": -0.231, "standard_error": 0.069, "cells": 121, "mean_from_the_stack_with_no_layer": 0.03}, "r2SCAN": {"vacuum_step_hafnia_less_silica_eV": -1.221, "slab_gap_eV": 2.777, "highest_filled_state_shares": {"O": 0.95, "Si": 0.01, "Hf": 0.02, "Dy": 0.01, "Sn": 0.0}, "lowest_empty_state_shares": {"O": 0.55, "Si": 0.01, "Hf": 0.04, "Dy": 0.02, "Sn": 0.38}, "threshold_shift_V": -0.372, "largest_force_left_eV_per_angstrom": 0.09, "dopants": {"Dy": {"effective_coordination_number": 4.53, "oxygen_bond_angstrom": 2.21, "share_of_its_oxygens_on_Si": 0.38, "share_of_its_oxygens_on_Hf": 0.5}, "Sn": {"effective_coordination_number": 5.09, "oxygen_bond_angstrom": 2.052, "share_of_its_oxygens_on_Si": 0.32, "share_of_its_oxygens_on_Hf": 0.63}}, "Si_O_Si_bridges": 43, "oxygens_on_one_Si": 10, "O_O_bonds": 0}, "structure_from_the_learned_potentials": {"cell_angstrom": [10.5, 10.5, 29.0], "elements": "O O O Si O O Si O O Si Si Si O O Si Si O Si O Si O Si Si Si O O Si O Si O O O Si Si O O Si O O Si O O Si O O O O O O O O O O Si O Si Si O O Si O O O O O O O O Si O O O O O O O Hf Hf Hf Hf Hf Hf O Hf O Hf O O O O Hf O Hf O O O Hf O O Hf O O O O O O Hf Hf O O O O Hf Hf O O O O O O O O O O Hf O O O O O Hf Hf Hf Hf O Hf O Hf O O O O O Hf Dy O Sn O O O O O Sn Dy O O O Dy O Sn O Sn Dy O O O", "tags": "1001000010000011101111011111001000101000010000101111001100011000011101012112222121111112122211222211221111112121212121112122212122112222121212211111111111111111111111", "positions_angstrom": [[1.609, 10.192, 13.016], [1.394, 6.51, 7.496], [8.62, 4.161, 5.238], [0.72, 6.146, 10.952], [8.257, 10.079, 8.778], [5.277, 7.773, 5.71], [3.845, 8.242, 6.278], [9.301, 0.424, 6.677], [4.83, 8.458, 10.091], [4.896, 7.31, 8.989], [1.675, 0.043, 8.864], [8.517, 4.153, 8.366], [9.757, 8.275, 7.41], [2.667, 0.768, 7.827], [8.082, 10.322, 10.378], [7.119, 2.448, 11.12], [5.789, 2.103, 12.013], [6.628, 7.547, 6.564], [4.542, 5.994, 9.908], [2.73, 0.181, 11.932], [4.056, 2.133, 9.984], [7.118, 7.096, 13.111], [4.367, 3.67, 6.281], [5.411, 9.152, 11.402], [9.097, 9.358, 11.114], [10.144, 5.002, 11.327], [8.528, 5.062, 11.235], [8.183, 7.988, 14.001], [2.022, 5.938, 6.113], [6.277, 7.185, 8.131], [6.521, 10.15, 10.797], [3.202, 4.806, 6.147], [3.911, 0.792, 6.816], [8.727, 9.536, 7.328], [6.512, 2.691, 9.61], [3.847, 7.892, 7.882], [0.84, 8.035, 16.376], [3.892, 2.138, 5.858], [4.679, 3.568, 7.87], [0.535, 7.675, 8.216], [0.061, 2.708, 6.407], [7.798, 3.744, 11.839], [7.195, 4.681, 5.909], [7.486, 8.92, 6.496], [1.434, 8.998, 8.46], [0.747, 5.16, 5.396], [6.316, 5.956, 13.843], [3.81, 9.864, 6.035], [0.2, 7.055, 9.704], [8.288, 1.348, 10.95], [6.092, 8.182, 12.457], [3.133, 1.718, 12.343], [7.202, 4.192, 7.447], [10.064, 4.243, 6.058], [8.056, 6.443, 11.914], [3.64, 5.553, 11.207], [5.148, 2.332, 8.799], [7.341, 6.294, 5.847], [0.371, 0.977, 8.663], [4.287, 2.527, 11.54], [2.116, 0.052, 10.438], [2.702, 7.331, 5.524], [9.688, 4.899, 7.509], [8.979, 2.593, 8.483], [5.714, 4.137, 5.431], [2.128, 5.429, 10.63], [4.158, 4.118, 11.764], [8.194, 5.025, 9.659], [9.943, 1.676, 7.531], [3.626, 6.466, 12.568], [5.21, 1.019, 7.812], [4.13, 9.877, 12.097], [10.068, 0.835, 23.762], [6.71, 4.996, 16.434], [1.275, 4.758, 14.186], [1.319, 3.228, 21.746], [3.071, 4.646, 22.227], [1.319, 1.983, 23.334], [8.324, 7.228, 23.337], [9.863, 5.592, 18.003], [6.571, 4.647, 22.226], [8.306, 2.936, 19.69], [3.104, 1.85, 19.802], [8.341, 8.211, 19.592], [6.539, 1.878, 19.713], [3.083, 0.434, 18.422], [4.995, 7.052, 17.893], [8.33, 8.477, 21.754], [6.48, 4.388, 20.071], [1.32, 5.756, 21.946], [10.071, 9.892, 22.24], [1.322, 8.477, 21.753], [1.373, 3.21, 19.574], [8.175, 6.827, 18.065], [10.074, 8.524, 23.716], [3.07, 8.526, 23.71], [8.32, 1.981, 23.332], [3.068, 3.278, 23.702], [1.449, 8.128, 14.832], [6.494, 5.668, 18.374], [10.069, 3.277, 23.707], [4.819, 0.507, 21.943], [10.28, 7.158, 19.411], [1.362, 9.929, 18.572], [9.933, 9.646, 20.107], [3.09, 7.049, 19.657], [4.865, 8.262, 19.623], [1.455, 3.7, 15.829], [4.822, 5.76, 21.939], [8.221, 4.298, 18.249], [6.568, 3.277, 23.698], [3.036, 4.31, 20.15], [3.068, 9.894, 22.236], [6.557, 0.369, 18.325], [3.075, 6.083, 23.755], [4.8, 9.766, 18.249], [8.322, 0.504, 21.947], [10.158, 4.419, 19.915], [8.347, 9.625, 18.018], [10.059, 1.867, 19.938], [3.07, 0.837, 23.758], [9.715, 10.266, 14.34], [1.318, 0.505, 21.949], [4.817, 3.234, 21.743], [6.57, 9.895, 22.235], [1.255, 1.876, 17.977], [6.572, 6.084, 23.754], [6.665, 9.639, 20.022], [8.326, 3.228, 21.745], [8.322, 5.757, 21.943], [10.13, 0.481, 18.527], [4.734, 3.136, 19.597], [4.818, 1.983, 23.328], [4.823, 7.23, 23.333], [10.071, 6.082, 23.759], [10.072, 4.643, 22.231], [4.831, 1.741, 17.835], [1.322, 7.229, 23.338], [4.631, 4.517, 18.101], [6.573, 8.526, 23.707], [3.175, 9.604, 20.14], [4.821, 8.482, 21.751], [6.568, 0.837, 23.756], [1.446, 8.259, 19.676], [8.304, 9.364, 15.727], [8.401, 1.678, 17.864], [2.173, 6.45, 13.939], [1.584, 4.74, 17.884], [3.234, 5.876, 15.7], [6.151, 2.701, 15.086], [10.014, 4.234, 16.432], [0.915, 7.069, 12.305], [3.223, 6.021, 17.824], [8.057, 3.305, 16.234], [0.202, 9.574, 16.488], [10.174, 6.97, 16.447], [3.439, 3.061, 15.551], [5.116, 4.713, 15.06], [3.026, 0.297, 16.054], [1.164, 0.225, 14.968], [1.94, 7.686, 17.518], [4.743, 1.498, 15.808], [10.042, 8.77, 12.817], [0.624, 2.066, 15.158], [6.449, 0.166, 16.193], [6.564, 7.13, 19.93]]}, "structure_after_r2SCAN": {"cell_angstrom": [10.5, 10.5, 29.0], "elements": "O O O Si O O Si O O Si Si Si O O Si Si O Si O Si O Si Si Si O O Si O Si O O O Si Si O O Si O O Si O O Si O O O O O O O O O O Si O Si Si O O Si O O O O O O O O Si O O O O O O O Hf Hf Hf Hf Hf Hf O Hf O Hf O O O O Hf O Hf O O O Hf O O Hf O O O O O O Hf Hf O O O O Hf Hf O O O O O O O O O O Hf O O O O O Hf Hf Hf Hf O Hf O Hf O O O O O Hf Dy O Sn O O O O O Sn Dy O O O Dy O Sn O Sn Dy O O O", "tags": "1001000010000011101111011111001000101000010000101111001100011000011101012112222121111112122211222211221111112121212121112122212122112222121212211111111111111111111111", "positions_angstrom": [[1.625, 10.154, 12.911], [1.394, 6.51, 7.496], [8.62, 4.161, 5.238], [0.749, 6.079, 10.892], [8.257, 10.079, 8.778], [5.277, 7.773, 5.71], [3.845, 8.242, 6.278], [9.301, 0.424, 6.677], [4.797, 8.43, 10.109], [4.896, 7.31, 8.989], [1.675, 0.043, 8.864], [8.517, 4.153, 8.366], [9.757, 8.275, 7.41], [2.667, 0.768, 7.827], [8.067, 10.322, 10.368], [7.119, 2.443, 11.11], [5.79, 2.109, 12.008], [6.628, 7.547, 6.564], [4.577, 5.958, 9.849], [2.772, 0.18, 11.893], [4.059, 2.139, 9.982], [7.161, 7.064, 13.02], [4.367, 3.67, 6.281], [5.425, 9.156, 11.378], [9.053, 9.335, 11.106], [10.182, 4.912, 11.239], [8.572, 5.039, 11.193], [8.225, 7.908, 13.947], [2.022, 5.938, 6.113], [6.277, 7.185, 8.131], [6.488, 10.167, 10.731], [3.202, 4.806, 6.147], [3.911, 0.792, 6.816], [8.727, 9.536, 7.328], [6.515, 2.69, 9.603], [3.847, 7.892, 7.882], [0.954, 8.059, 16.2], [3.892, 2.138, 5.858], [4.679, 3.568, 7.87], [0.535, 7.675, 8.216], [0.061, 2.708, 6.407], [7.813, 3.745, 11.802], [7.195, 4.681, 5.909], [7.486, 8.92, 6.496], [1.434, 8.998, 8.46], [0.747, 5.16, 5.396], [6.313, 5.893, 13.625], [3.81, 9.864, 6.035], [0.2, 7.034, 9.691], [8.281, 1.34, 10.954], [6.174, 8.201, 12.407], [3.15, 1.712, 12.338], [7.202, 4.192, 7.447], [10.064, 4.243, 6.058], [8.165, 6.449, 11.858], [3.663, 5.543, 11.136], [5.148, 2.332, 8.799], [7.341, 6.294, 5.847], [0.371, 0.977, 8.663], [4.29, 2.536, 11.535], [2.172, 0.05, 10.403], [2.702, 7.331, 5.524], [9.688, 4.899, 7.509], [8.979, 2.593, 8.483], [5.714, 4.137, 5.431], [2.16, 5.387, 10.541], [4.163, 4.124, 11.755], [8.179, 5.04, 9.639], [9.943, 1.676, 7.531], [3.656, 6.529, 12.431], [5.21, 1.019, 7.812], [4.17, 9.884, 12.101], [10.199, 0.862, 23.526], [6.882, 5.046, 16.214], [1.422, 4.71, 14.052], [1.45, 3.256, 21.51], [3.202, 4.673, 21.991], [1.449, 2.01, 23.098], [8.455, 7.255, 23.101], [9.976, 5.613, 17.79], [6.701, 4.674, 21.99], [8.436, 2.963, 19.462], [3.214, 1.891, 19.546], [8.472, 8.24, 19.373], [6.664, 1.91, 19.494], [3.215, 0.455, 18.187], [5.107, 7.072, 17.691], [8.461, 8.504, 21.518], [6.593, 4.419, 19.831], [1.451, 5.783, 21.71], [10.202, 9.919, 22.004], [1.453, 8.505, 21.518], [1.5, 3.246, 19.342], [8.303, 6.868, 17.835], [10.205, 8.551, 23.48], [3.201, 8.553, 23.474], [8.451, 2.008, 23.096], [3.199, 3.306, 23.466], [1.561, 8.132, 14.669], [6.63, 5.707, 18.155], [10.2, 3.304, 23.471], [4.95, 0.535, 21.707], [10.402, 7.198, 19.191], [1.486, 10.002, 18.384], [10.055, 9.677, 19.874], [3.209, 7.074, 19.459], [4.991, 8.29, 19.402], [1.544, 3.628, 15.689], [4.952, 5.787, 21.703], [8.341, 4.326, 18.032], [6.698, 3.304, 23.462], [3.176, 4.348, 19.903], [3.199, 9.921, 22.0], [6.674, 0.404, 18.121], [3.206, 6.11, 23.519], [4.925, 9.786, 18.022], [8.453, 0.531, 21.712], [10.276, 4.449, 19.697], [8.451, 9.661, 17.82], [10.188, 1.899, 19.696], [3.2, 0.865, 23.522], [9.751, 10.223, 14.21], [1.448, 0.533, 21.713], [4.948, 3.261, 21.507], [6.7, 9.922, 21.999], [1.354, 1.955, 17.703], [6.702, 6.111, 23.518], [6.778, 9.672, 19.802], [8.456, 3.256, 21.51], [8.453, 5.784, 21.707], [10.244, 0.51, 18.295], [4.86, 3.165, 19.358], [4.949, 2.011, 23.092], [4.954, 7.257, 23.097], [10.201, 6.109, 23.523], [10.202, 4.67, 21.995], [4.962, 1.764, 17.619], [1.452, 7.256, 23.102], [4.762, 4.534, 17.83], [6.703, 8.553, 23.471], [3.31, 9.627, 19.904], [4.952, 8.509, 21.515], [6.698, 0.864, 23.52], [1.566, 8.306, 19.455], [8.332, 9.363, 15.57], [8.509, 1.708, 17.633], [2.259, 6.434, 13.838], [1.702, 4.767, 17.689], [3.351, 5.921, 15.551], [6.243, 2.72, 14.937], [10.132, 4.257, 16.237], [0.937, 6.984, 12.249], [3.334, 6.043, 17.645], [8.182, 3.318, 16.018], [0.308, 9.588, 16.335], [10.311, 6.974, 16.249], [3.536, 3.042, 15.391], [5.201, 4.704, 14.972], [3.103, 0.3, 15.868], [1.209, 0.219, 14.812], [2.061, 7.734, 17.34], [4.842, 1.484, 15.593], [10.062, 8.673, 12.74], [0.658, 2.051, 14.95], [6.533, 0.173, 15.984], [6.699, 7.163, 19.705]]}, "notes_on_the_results": {"known_limit": "Where our DFT code holds a lanthanide's 4f shell in the core, it uses pslibrary's PAW files with an added f projector. That projector was set by agreement with VASP, so a repeat in VASP isn't wholly independent. "}, "run_times": ["melt and quench of 2 cells with the learned potential PET-MAD, 64 runs (166 atoms): 2,540 to 7,335 s each on 4 vCPUs (AMD EPYC, Intel Xeon).", "r²SCAN relaxation in our DFT code, 127 runs (166 atoms): 110 to 2,167 s each on 16 vCPUs (AMD EPYC, Intel Xeon).", "HSE06 single point in our DFT code, 3 runs (166 atoms): 571 to 743 s each on 16 vCPUs (AMD EPYC)."]}